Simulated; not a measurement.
{"formula": "LaHg2", "space_group": "P6/mmm", "property": "Bader charges", "method": {"name": "r²SCAN, with Bader's analysis of the density", "program": "our DFT code", "known_error": "In our tests on over 100 crystals, our DFT code's and VASP's mean charges of an element differed by 0.01 e in the median, and by about 0.3 e at most, in perchlorates, where our DFT code's match a calculation with all the electrons."}, "notes": ["A Bader charge is not an oxidation state: in a salt it's usually smaller, and in an alloy it also counts how the atoms share the space.", "Our own script averages the atoms' charges, and gives any maximum of the density on a bond between two like atoms of a non-metal or metalloid to those atoms.", "Electrons between the atoms, as in an electride, count as an atom's unless the density has a maximum there.", "The values leave out spin–orbit coupling.", "The remaining notes are on the crystal's structure and ground state.", "A measured crystal that otherwise matches it is reported with a distortion to a lower symmetry, which the calculated one lacks."], "caution": "The crystal's structure or ground state is in some doubt; see the notes after the results.", "structure": {"cell": {"a": 5.016, "c": 3.654}, "sites": [["La", "1a", 0, 0, 0], ["Hg", "2d", "1/3", "2/3", 0.5]], "relaxed_in": "r²SCAN", "starting_structure": "a calculated one from the Materials Project"}, "values": {"mean_charges_e": {"La": 1.47, "Hg": -0.73}, "mean_basin_volumes_Å3": {"La": 23.7, "Hg": 28.0}}, "ground_state": {"method": "r²SCAN", "program": "our DFT code", "energy_above_hull_meV_per_atom": 0, "magnetic_order": "ferromagnetic", "kind_of_order_is_decided_in_this_method": false}, "notes_on_the_results": {"notes": ["The remaining notes are on the crystal's structure and ground state.", "The magnetic order is undecided, since a rougher run with opposed spins, which are slight within the atomic spheres, ended near or below parallel spins and wasn't followed up. DFT often gives a metal weak moments that the real one lacks, so this one's may not be real."]}, "run_times": {"this_property": ["Our DFT code, r²SCAN single point with Bader charges (3 atoms, 3,042 k-points, spin-polarised): 49 s on 4 vCPUs (AMD EPYC)."]}}